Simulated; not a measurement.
{"series": "A vacancy of Ru, in a stack of amorphous Al₂O₃ between Ru(0001) electrodes, by its depth", "what_changes": "its depth", "about": "These values are gathered from the members' own records, and the series may have further members that aren't given here. A pair of members is compared in the methods that have both. The methods disagree on it if two put it in opposite orders, each by more than any stated margin, and it's otherwise too close to tell if one is within that margin. Signs are counted likewise. A percentage is null where the mean size is within the margin. Agreement between methods doesn't show that they're right.", "quantities": [{"quantity": "the formation energy at the electrode's Fermi level, with atoms from their elements, in eV", "methods_and_checks": ["Plane-wave PAW DFT, with waves that fade out about a cutoff of 510 eV and end at 561, a shifted 2×2×1 k-mesh and 0.2 eV of Gaussian smearing, extrapolated to none. The meta-GGA r²SCAN relaxed all the atoms, and so did the screened hybrid HSE06 for a defect that was put over 3.5 Å into the oxide. The other values, with the meta-GGA LAK's and the GGA PBEsol's, are single points on r²SCAN's structures. Each functional's last run had a search for lower electronic states, and a free spin unless a note says otherwise. A hybrid gives the oxide the widest gap of these, and is the least suited to the metal. Against 10 measured barriers for electrons, in stacks with stoichiometric interfaces, HSE06 was 1.34 eV off on average (42% of their size), mostly too low. That failed our check, as it did no better between like cases than predicting no change. Against 8 measured barriers for electrons, in stacks with oxidised interfaces, HSE06 was 0.80 eV off on average (25% of their size), mostly too low. That failed our check, as it did no better between like cases than predicting no change. A defect's shift of the barrier had the measured sign in 9 of 9 cases in HSE06, as a median over sites, though 7 of those medians were under 0.1 eV. No formation energy or size of a shift was checked. The members also differ in their sites' own bonding. The cell is neutral, so any charge on the defect comes from the electrodes, whose Fermi level sets it. Every value is for this cell's 10.5 × 10¹³ defects per cm², with no correction to a lone defect. Inside the oxide that density favours smaller charges, lowers a positive defect's levels and raises a negative one's. No value has vibrations or temperature. "], "members": [{"member": "4.2 Å inside the electrode from interface 1, where Ru39 had twelve Ru", "note": "With a free spin HSE06 makes a false magnet of this electrode (0.30 μB on its average atom), so its values here have no spin. In LAK the spins of far atoms differ from the clean stack's, which adds noise to that energy.", "HSE06": 3.06, "LAK": 2.27, "r²SCAN": 2.74, "PBEsol": 3.05}, {"member": "in the electrode's outer plane at interface 1, where Ru75 had nine Ru and one O", "note": "In r²SCAN the bonding also changed over 5 Å from the defect (O125–Al155), which is particular to this model, and the bands' shifts include that dipole. With a free spin HSE06 makes a false magnet of this electrode (0.30 μB on its average atom), so its values here have no spin. In LAK the spins of far atoms differ from the clean stack's, which adds noise to that energy.", "HSE06": 1.5, "LAK": 1.13, "r²SCAN": 1.46, "PBEsol": 1.54}], "agreement": {"margin": 0.05, "all methods": {"on_each_member's_sign": {"agree": 2, "disagree": 0}, "on_each_pair's_order": {"agree": 1, "disagree": 0}}, "LAK against HSE06": {"on_each_member's_sign": {"agree": 2, "disagree": 0}, "on_each_pair's_order": {"agree": 1, "disagree": 0}, "mean_difference": -0.58, "mean_absolute_difference_as_percent_of_the_mean_size": 25.4, "mean_absolute_difference_in_changes_between_members_as_percent_of_their_mean_size": 26.9}, "r²SCAN against HSE06": {"on_each_member's_sign": {"agree": 2, "disagree": 0}, "on_each_pair's_order": {"agree": 1, "disagree": 0}, "mean_difference": -0.18, "mean_absolute_difference_as_percent_of_the_mean_size": 7.9, "mean_absolute_difference_in_changes_between_members_as_percent_of_their_mean_size": 17.9}, "PBEsol against HSE06": {"on_each_member's_sign": {"agree": 2, "disagree": 0}, "on_each_pair's_order": {"agree": 1, "disagree": 0}, "mean_difference": 0.015, "mean_absolute_difference_as_percent_of_the_mean_size": 1.1, "mean_absolute_difference_in_changes_between_members_as_percent_of_their_mean_size": 3.2}}}, {"quantity": "the shift of the electron barrier at the nearer interface, in eV", "methods_and_checks": ["Plane-wave PAW DFT, with waves that fade out about a cutoff of 510 eV and end at 561, a shifted 2×2×1 k-mesh and 0.2 eV of Gaussian smearing, extrapolated to none. The meta-GGA r²SCAN relaxed all the atoms, and so did the screened hybrid HSE06 for a defect that was put over 3.5 Å into the oxide. The other values, with the meta-GGA LAK's and the GGA PBEsol's, are single points on r²SCAN's structures. Each functional's last run had a search for lower electronic states, and a free spin unless a note says otherwise. A hybrid gives the oxide the widest gap of these, and is the least suited to the metal. Against 10 measured barriers for electrons, in stacks with stoichiometric interfaces, HSE06 was 1.34 eV off on average (42% of their size), mostly too low. That failed our check, as it did no better between like cases than predicting no change. Against 8 measured barriers for electrons, in stacks with oxidised interfaces, HSE06 was 0.80 eV off on average (25% of their size), mostly too low. That failed our check, as it did no better between like cases than predicting no change. A defect's shift of the barrier had the measured sign in 9 of 9 cases in HSE06, as a median over sites, though 7 of those medians were under 0.1 eV. No formation energy or size of a shift was checked. The members also differ in their sites' own bonding. The cell is neutral, so any charge on the defect comes from the electrodes, whose Fermi level sets it. Every value is for this cell's 10.5 × 10¹³ defects per cm², with no correction to a lone defect. Inside the oxide that density favours smaller charges, lowers a positive defect's levels and raises a negative one's. No value has vibrations or temperature. "], "members": [{"member": "4.2 Å inside the electrode from interface 1, where Ru39 had twelve Ru", "note": "With a free spin HSE06 makes a false magnet of this electrode (0.30 μB on its average atom), so its values here have no spin. In LAK the spins of far atoms differ from the clean stack's, which adds noise to that energy.", "HSE06": 0.0, "LAK": 0.0, "r²SCAN": 0.0, "PBEsol": 0.01}, {"member": "in the electrode's outer plane at interface 1, where Ru75 had nine Ru and one O", "note": "In r²SCAN the bonding also changed over 5 Å from the defect (O125–Al155), which is particular to this model, and the bands' shifts include that dipole. With a free spin HSE06 makes a false magnet of this electrode (0.30 μB on its average atom), so its values here have no spin. In LAK the spins of far atoms differ from the clean stack's, which adds noise to that energy.", "HSE06": -0.09, "LAK": -0.08, "r²SCAN": -0.07, "PBEsol": -0.06}], "agreement": {"margin": 0.02, "all methods": {"on_each_member's_sign": {"agree": 1, "disagree": 0, "too_close_to_tell": 1}, "on_each_pair's_order": {"agree": 1, "disagree": 0}}, "LAK against HSE06": {"on_each_member's_sign": {"agree": 1, "disagree": 0, "too_close_to_tell": 1}, "on_each_pair's_order": {"agree": 1, "disagree": 0}, "mean_difference": 0.005, "mean_absolute_difference_as_percent_of_the_mean_size": 11.1, "mean_absolute_difference_in_changes_between_members_as_percent_of_their_mean_size": 11.1}, "r²SCAN against HSE06": {"on_each_member's_sign": {"agree": 1, "disagree": 0, "too_close_to_tell": 1}, "on_each_pair's_order": {"agree": 1, "disagree": 0}, "mean_difference": 0.01, "mean_absolute_difference_as_percent_of_the_mean_size": 22.2, "mean_absolute_difference_in_changes_between_members_as_percent_of_their_mean_size": 22.2}, "PBEsol against HSE06": {"on_each_member's_sign": {"agree": 1, "disagree": 0, "too_close_to_tell": 1}, "on_each_pair's_order": {"agree": 1, "disagree": 0}, "mean_difference": 0.02, "mean_absolute_difference_as_percent_of_the_mean_size": 44.4, "mean_absolute_difference_in_changes_between_members_as_percent_of_their_mean_size": 22.2}}}]}